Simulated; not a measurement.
{"formula": "VCr2Si", "space_group": "Ama2", "property": "altermagnetism and spin splitting", "method": {"name": "r²SCAN", "program": "dft", "known_error": "Its classing of a given order agreed with a second analysis for all 137 antiferromagnets in our tests, so it is as sure as the calculated order and structure."}, "notes": ["In the calculated order, spins are opposed in all of the Cr1–Cr1 pairs at 2.28 Å. An element's sites are numbered as they come in the structure. The real crystal's pattern can be another.", "The remaining notes are on the crystal's structure and ground state.", "r²SCAN puts the magnetic metals Cr, Fe and Co too low in energy beside many of their compounds, so one that has been made can seem unstable, most of all where that element is among its competing phases."], "caution": "The crystal's structure or ground state is in some doubt; see the notes after the results.", "values": {"is_altermagnet": false, "largest_spin_moment_within_a_sphere_μB": 0.98, "best_other_order_less_best_altermagnet_meV_per_magnetic_atom": -4.7}, "structure": {"cell": {"a": 4.556, "b": 6.429, "c": 6.424}, "sites": [["V", "4b", 0.25, 0.1255, 0], ["Cr", "4a", 0, 0, 0.3731], ["Cr", "4b", 0.25, 0.3748, 0.2494], ["Si", "4b", 0.25, 0.2476, 0.6237]], "relaxed_in": "r²SCAN", "starting_structure": "a calculated one from the Open Quantum Materials Database"}, "ground_state": {"method": "r²SCAN", "program": "dft", "energy_above_hull_meV_per_atom": 23, "magnetic_order": "antiferromagnetic"}, "notes_on_the_results": {"notes": ["It isn't an altermagnet, since a translation takes one spin's atoms to the other's, which makes the two spins' bands the same at every k-point. Of the orders that were searched, the best altermagnet lies 4.7 meV per magnetic atom higher. That compares the best order of each sort on the structure and k-points of the search's rougher runs, and so leaves out what each gains by relaxing.", "The remaining notes are on the crystal's structure and ground state.", "The crystal lies 23 meV per atom above another structure of this formula, one built by analogy with a form of Mn₂VSi, in space group Fm-3m.", "DFT often gives a metal weak moments that the real one lacks, so this one's may not be real."]}}